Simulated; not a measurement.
{"fragment": "NH2NH", "formula": "H3N2", "covered_by": "PhEt*, 2 in the cell, or 1.1 a nm²", "abbreviations": {"PhEt": "ethylbenzene, C8H10"}, "face": "Mo(110)", "about": "Part of a network of reactions for the thermal atomic layer deposition of Mo on itself. The slab was cut from the crystal at rev-vdW-DF2's lattice (a = 3.149 Å), and is 6.7 Å thick, with its lowest 50% of atoms held. In rev-vdW-DF2's tests of this slab with Cl, CO and an adatom, a finer k-mesh than the energies' moved an energy of adsorption by up to 0.03 eV (1.5%), a wider cell (where the site was the same) by 0.02 eV (0.8%), and more held layers by 0.02 eV (0.9%), where the percentages are of those energies' mean size. ", "method": "Plane-wave PAW DFT in our DFT code. rev-vdW-DF2 made the structures and vibrations, from starts that learned potentials proposed, and r²SCAN+rVV10, optB88-vdW and RPBE are single points on those structures. optB88-vdW is close kin to rev-vdW-DF2, so their agreement shows little. RPBE has no dispersion, so it binds large fragments too weakly, to the slab and to each other. A star marks what is adsorbed. Energies are electronic, with no zero-point energy unless they say so. PET-MAD ran with D3 dispersion. The slab is Mo100, with its lowest 50 atoms held, in a cell of 1.75 nm² by 25 Å, with a dipole correction. Its k-mesh is 2×2 shifted for structures and 3×3 for energies, which are extrapolated from a Gaussian smearing of 0.2 eV. Each energy had a search for lower electronic states. rev-vdW-DF2's also tested for a magnet, and the other methods have spin only where it found one. In a bond or a structure the slab's atoms are marked (s) and the layer's (l), and z is from the slab's highest atom under the layer alone. Atoms count as bonded within 1.22 times the sum of their covalent radii plus 0.1 Å, and hollows of different stacking aren't told apart. Wavenumbers are with the slab held still, so by the reduced mass the stretch of a bond to one of its atoms is too low, by up to about half where that atom is much the lighter. The layer is held still too, so the stretch of a heavy atom's bond to one of its light atoms can be several times too low. The layer's copies are spectators, and whatever the equation names is added to them. Every structure has that same count, which stay whole on the slab but are arranged anew, and its energy is taken against the layer alone, as its own search arranged it, which needn't be the lowest way. What is added can squeeze the spectators into the rest of a small cell, which can cost more than on a wide face at this coverage. Only a metal atom that is added, bare or in a complex, may bond to spectators, and not if one of its ligands is their like. Any other bond to one counts as another species, and so as another step. Whether such a layer would form, or last at a process's temperature, isn't tested here.", "the_layer_alone_in_rev-vdW-DF2": {"copies_by_their_bonds": {"C to 1 Mo (×3); C to 2 Mo (×2); C to 3 Mo": 2}}, "known_errors": ["Against 9 binding energies of H, O and small molecules on Ru, Rh and Ir, derived from measurements, the mean absolute error was 0.33 eV (29% of the mean size) in rev-vdW-DF2, 0.49 (43%) in r²SCAN+rVV10, 0.33 (29%) in optB88-vdW and 0.29 (25%) in RPBE. In rev-vdW-DF2, all of them were too strong. RPBE's error is mostly that of NH₃ and two alkanes, which it binds too weakly or not at all. In rev-vdW-DF2, 7 differences between them of over 0.2 eV (0.61 on average) were 25% off, and 100% had the right sign. So rev-vdW-DF2 missed our pass mark (0.2 eV and 25%, with differences under 50% off and 85% right in sign). Trends between faces are barely tested. No measured case had a halogen, a precursor or a large ligand, or was on Mo or a compound.", "That check is of clean faces. Among spectators only two values were checked, water's binding among O on Ru and CO's barrier to burning among O on Rh (with 0.44 of a layer, against the measured 0.5), and the mean absolute error was 0.18 eV (20% of the mean size) in rev-vdW-DF2, 0.33 (37%) in r²SCAN+rVV10, 0.18 (21%) in optB88-vdW and 0.27 (30%) in RPBE. These are too few for a pass.", "A lower arrangement may exist. A fragment that is no step's reactant has seldom had such a start.", "Of 161 random states and tops on covered faces, a search twice as long from another seed found one lower by over 0.1 eV for 29 (18%), by 1.12 eV at most, and only a higher one for 25. It found one for 1 of the 2 that had none.", "In 14 random cases with no spin in the narrower cells, VASP's r²SCAN+rVV10 gave the saddles' heights over their two ends within 0.008 eV of this program's on average (1.0% of their mean size), and 0.04 eV at worst."], "search": "The learned potential PET-MAD relaxed 73 starts, and then 32 changes to the lowest. Another learned potential relaxed the lowest again. DFT relaxed 4 of the proposed structures.", "reaction": "2 NH3(g) → NH2NH* + 1.5 H2(g)", "its_energy_eV": {"covered": {"rev-vdW-DF2": -0.25, "r²SCAN+rVV10": -0.21, "optB88-vdW": -0.26, "RPBE": 0.73, "range": "0.99 eV, 273% of their mean size (0.05 eV without RPBE)", "signs": "differ, but only by RPBE's"}, "clean": {"rev-vdW-DF2": -0.38, "r²SCAN+rVV10": -0.35, "optB88-vdW": -0.4, "RPBE": 0.56}}, "rise_from_the_clean_face_eV": {"rev-vdW-DF2": 0.13, "r²SCAN+rVV10": 0.14, "optB88-vdW": 0.14, "RPBE": 0.17, "range": "0.04 eV, 28% of their mean size (0.01 eV without RPBE)", "signs": "agree"}, "in_rev-vdW-DF2": {"bonded": "N to 2 Mo; N to 1 Mo", "bonded_on_the_clean_face": "N to 2 Mo; N to 1 Mo", "bonds_to_the_slab_Å": {"N1–Mo(s)": [2.16, 2.2], "N3–Mo(s)": [2.27]}, "own_bonds_Å": {"N1–H2": 1.03, "N1–N3": 1.46, "N3–H4": 1.03, "N3–H5": 1.03}, "bader_charge_e": -0.53, "bader_charges_e": {"N1": -0.85, "H2": 0.35, "N3": -0.74, "H4": 0.35, "H5": 0.36}, "work_function_eV": {"the_layer_alone": 3.9, "with_it": 3.56}, "wavenumbers_cm-1": "169 209 351 367 460 556 676 855 1033 1184 1290 1535 3231 3298 3327", "to_the_nearest_spectators_Å": ["H4–H(l) 3.31", "H2–H(l) 3.45"], "structure_Å": "N1 0.00 0.00 1.60; H2 -0.60 -0.19 2.41; N3 1.26 0.60 2.02; H4 1.09 1.43 2.61; H5 1.84 -0.08 2.53; Mo(s) -0.80 1.11 -0.07; Mo(s) 0.22 -1.44 -0.05; Mo(s) 2.03 1.09 -0.06; H(l) 1.26 4.72 2.43; H(l) -3.70 1.27 2.13"}, "notes": ["Some of the clean face's values are from a cell of another width."], "run_times": ["a search for a fragment's layers with the learned potential PET-MAD (226 atoms): 3,383 s on 16 vCPUs (AMD EPYC).", "anneals by molecular dynamics, and relaxations with a learned potential, and not DFT (136 atoms): 85 s on one shared H100.", "relaxations with a learned potential, and not DFT, 2 runs (136 to 141 atoms): 2 s each on one shared H100.", "rev-vdW-DF2 relaxation of a slab in our DFT code, 8 runs (136 to 141 atoms): 332 to 1,010 s each on 16 vCPUs (AMD EPYC).", "a run of our DFT code that needed more memory (136 atoms): 284 s on 16 vCPUs (AMD EPYC).", "rev-vdW-DF2 single point on a slab in our DFT code, with a search for lower electronic states (136 atoms): 433 s on 32 vCPUs (Intel Xeon).", "a search for a fragment's poses with the learned potential PET-MAD (105 atoms): 200 s on 16 vCPUs (Intel Xeon).", "a search for a fragment's poses among spectators with the learned potential PET-MAD (141 atoms): 429 s on 16 vCPUs (AMD EPYC).", "rev-vdW-DF2 single point on a slab in our DFT code, with a search for lower electronic states, 3 runs (136 to 141 atoms): 87 to 1,970 s each on 16 vCPUs (Intel Xeon).", "r²SCAN+rVV10 single point on a slab in our DFT code, with a search for lower electronic states, 2 runs (136 to 141 atoms): 299 to 457 s each on 16 vCPUs (AMD EPYC).", "optB88-vdW single point on a slab in our DFT code, with a search for lower electronic states, 2 runs (136 to 141 atoms): 118 to 136 s each on 16 vCPUs (AMD EPYC).", "RPBE single point on a slab in our DFT code, with a search for lower electronic states, 2 runs (136 to 141 atoms): 81 to 111 s each on 16 vCPUs (AMD EPYC).", "rev-vdW-DF2 force constants of an adsorbate by finite differences in our DFT code (141 atoms): 2,078 s on 16 vCPUs (Intel Xeon)."]}